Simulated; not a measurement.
{"formula": "Rb3CeDy2S6", "space_group": "C2/m", "property": "effective masses", "method": {"name": "r²SCAN+rVV10 without spin–orbit coupling or phonons, as the bare bands' conductivity masses, averaged over each edge's carriers at 300 K", "program": "Our DFT code and BoltzTraP2 26.3.1", "known_error": "We have no test on magnets or on bands as narrow as its holes', whose masses depend strongly on the functional, and whose real carriers often hop as small polarons."}, "notes": ["A carrier's mass is the harmonic mean over directions.", "The distance to the next band is the least at one k-point, among the states within 0.1 eV of the edge.", "The masses are averaged over magnetic domains.", "Real 4f levels, which are left out, can lie within the gap, and then take the place of a band edge.", "The moments are held in their order, which a real crystal may have lost at 300 K. Another order, even of nearly the same energy, can halve or double a heavy mass.", "Values are capped at 50 mₑ. A heavier mass is only rough, and the interpolation's noise can make it far too light.", "The remaining notes are on the crystal's structure and ground state.", "Dy is calculated as trivalent, with its 4f electrons held in the core, so their moment and levels are left out. Its PAW file is pslibrary's, regenerated with an added f projector that was set by agreement with VASP.", "r²SCAN leaves the 4f electron of trivalent Ce at the Fermi level, which can make an insulator a metal. A partly filled 4f shell has several states in r²SCAN, and a calculation can end in one that is up to 0.1 eV per atom above the lowest.", "Beside the open 4f shell of trivalent Ce, Eu or Yb, the gap in r²SCAN+rVV10 usually opens at the 4f levels, and was 4 to 8 times too narrow in our tests on five oxides.", "r²SCAN+rVV10 can choose the wrong magnetic order, or give one to a crystal that really has none."], "caution": "Some of these results are doubtful; see the notes after them.", "structure": {"cell": {"a": 7.112, "b": 12.317, "c": 7.967, "beta": 107.32}, "sites": [["Rb", "2a", 0, 0, 0], ["Rb", "4g", 0, 0.3351, 0], ["Ce", "2d", 0, 0.5, 0.5], ["Dy", "4h", 0, 0.1668, 0.5], ["S", "4i", 0.2216, 0, 0.695], ["S", "8j", 0.237, 0.3283, 0.6955]], "relaxed_in": "r²SCAN+rVV10", "starting_structure": "a calculated one from the Alexandria database"}, "values": {"electron_mass_mₑ": 0.68, "electron_masses_by_direction_mₑ": {"along b": 0.65, "at 3° from the normal to the bc plane": 0.67, "at 3° from c": 0.74}, "electron_density_of_states_mass_mₑ": 1.3, "effective_density_of_conduction_states_at_300_K_per_cm3": 3.7e+19, "distance_to_the_next_conduction_band_of_its_spin_eV": 0.01, "hole_mass_mₑ": "over 50", "hole_masses_by_direction_mₑ": {"at 6° from a": "over 50", "along b": "over 50", "at 6° from the normal to the ab plane": "over 50"}, "hole_density_of_states_mass_mₑ": 22, "effective_density_of_valence_states_at_300_K_per_cm3": 2.6e+21, "distance_to_the_next_valence_band_of_its_spin_eV": 1.96}, "ground_state": {"method": "r²SCAN+rVV10", "program": "our DFT code", "energy_above_hull_meV_per_atom": 4, "magnetic_order_without_the_4f_moments_of_Dy": "antiferromagnetic", "kind_of_order_is_decided_in_this_method": false}, "notes_on_the_results": {"notes": ["Holes: 1500 mₑ at 6° from a, 1600 along b and 7600 at 6° from the normal to the ab plane, with a harmonic mean of 2100. Their density-of-states mass, with all bands and valleys, is 22.2 mₑ. At the edge's own wavevector, the next band of its spin lies 1.96 eV lower. Among the states within 0.1 eV of the edge, that vertical distance is no smaller.", "The gap of these bands, 0.77 eV, is well under HSE06's, 2.95, so their edges may be other states than the real ones, or have other shapes.", "The conduction band may be cerium's 4f, which r²SCAN misplaces.", "The magnetic cell is twice as large as the crystal's primitive cell. That folds the bands, so the next band can be the same one, brought from another wavevector.", "The remaining notes are on the crystal's structure and ground state.", "The magnetic order is undecided, since the lowest states are too close to rank with confidence. The spins lie 7.1 Å or more apart and hardly couple, so they would be paramagnetic at all but the lowest temperatures."]}, "run_times": {"this_property": ["Our DFT code, r²SCAN+rVV10 single point with band energies, 5 runs (24 atoms, 72 k-points, spin-polarised): from 85 s (bands at 320 k-points) to 7.0 min (bands at 261 k-points) on 16 vCPUs, summing to 19 min.", "BoltzTraP2, band interpolation and Boltzmann transport (24 atoms, 14 bands, 561 irreducible k-points): 5 s on 4 vCPUs (AMD EPYC).", "Together these used 5.1 vCPU-hours."]}}